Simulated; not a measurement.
{"formula": "NbW5Mo2", "space_group": "I4/mmm", "property": "plasma frequency and Fermi velocity", "method": {"name": "r²SCAN", "program": "The DFT code and BoltzTraP2 26.3.1", "known_error": "In our tests on 28 metals, its plasma frequencies missed the measured ones by 13% in the median and were mostly too high, most of all in the magnets Fe and FeSn, at 1.7 and 2.6 times the measured."}, "notes": ["BoltzTraP2 interpolated the bands from 1063 irreducible k-points. The sums over the Fermi surface are at 300 K, without spin–orbit coupling. The plasma frequency is Drude's, unscreened. All electrons are taken to have one mean free path λ, which isn't calculated. Correlations that make electrons heavier are left out."], "values": {"plasma_frequency_eV": 7.4, "rms_fermi_velocity_1e5_m_per_s": 9.35, "resistivity_times_mean_free_path_1e-16_ohm_m2": 8.95}, "structure": {"cell": {"a": 6.355, "c": 6.356}, "sites": [["Nb", "2a", 0, 0, 0], ["W", "2b", 0, 0, 0.5], ["W", "8f", 0.25, 0.25, 0.25], ["Mo", "4c", 0, 0.5, 0]], "relaxed_in": "r²SCAN", "starting_structure": "a calculated one from the Alexandria database"}, "ground_state": {"method": "r²SCAN", "program": "dft", "energy_above_hull_meV_per_atom": 24, "magnetic_order": "none"}, "notes_on_the_results": {"notes": ["On their own k-mesh, these sums have 0.38 states per eV and atom at the Fermi level.", "The resistivity times λ is 8.97 × 10⁻¹⁶ Ω m² in the ab plane and 8.90 along c, with a harmonic mean of 8.95."]}, "run_times": {"this_property": ["r²SCAN single point with band energies, 2 runs (8 atoms, 7×7×7 k-mesh): 11 s (bands at 66 k-points) and 15 s (bands at 163 k-points) on 4 vCPUs (AMD EPYC).", "r²SCAN single point with band energies, 5 runs (8 atoms, 7×7×7 k-mesh): from 9 s (bands at 405 k-points) to 20 s (bands at 1,063 k-points) on 16 vCPUs, summing to 61 s.", "BoltzTraP2, band interpolation and Boltzmann transport, 4 runs (8 atoms): from 18 s (12 bands, 405 irreducible k-points) to 32 s (13 bands, 1,063 irreducible k-points) on 4 vCPUs (AMD EPYC), summing to 96 s.", "Together these used 24 vCPU-minutes."]}}